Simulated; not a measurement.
{"step": "Al(CH3)Br* → AlBr* + CH3*", "face": "Mo(111)", "about": "Part of a network of reactions for the thermal atomic layer deposition of Mo on itself. The slab was cut from the crystal at rev-vdW-DF2's lattice (a = 3.149 Å), and is 9.7 Å thick, with its lowest 50% of atoms held. In rev-vdW-DF2 its surface energy is 8% above that of the lowest face that was tried, (110). In rev-vdW-DF2's tests of this slab with Cl, CO and an adatom, a finer k-mesh than the energies' moved an energy of adsorption by up to 0.03 eV (1.5%), a wider cell (where the site was the same) by 0.010 eV (0.6%), and more held layers by 0.06 eV (3.7%), where the percentages are of those energies' mean size.", "method": "Plane-wave PAW DFT in our DFT code. rev-vdW-DF2 made the structures and vibrations, from starts that learned potentials proposed, and r²SCAN+rVV10, optB88-vdW and RPBE are single points on those structures. optB88-vdW is close kin to rev-vdW-DF2, so their agreement shows little, and RPBE has no dispersion, so it binds large fragments too weakly. A star marks what is adsorbed. Each fragment is alone in its cell on a clean face, where a film that grows is crowded and rough. Energies are electronic, with no zero-point energy unless they say so. The slab is Mo84, with its lowest 42 atoms held, in a cell of 1.20 nm² by 25 Å, with a dipole correction. Its k-mesh is 2×2 shifted for structures and 3×3 shifted for energies, which are extrapolated from a Gaussian smearing of 0.2 eV. Each energy had a search for lower electronic states. rev-vdW-DF2's also tested for a magnet, and the other methods have spin only where it found one. Wavenumbers are with the slab held still, so by the reduced mass the stretch of a bond to one of its atoms is too low, by up to about half where that atom is much the lighter. Reactants and products are each at their lowest found, and apart, from runs that aren't among those timed here. Atoms count as bonded within 1.22 times the sum of their covalent radii plus 0.1 Å, and hollows of different stacking aren't told apart.", "search": "The learned potential PET-MAD began 18 scans and 40 guesses with the bonds half made, and refined the lowest, which it also tried at 24 other places. Another learned potential climbed from 32 copies of the lowest tops. DFT tried 3 of the lowest paths, and a lower one may exist. Moves between sites and conformers are taken to be faster than the step. One calculator jumped between all these structures, which is the likely cause of any warning on its trajectory's energy.", "known_errors": ["Against 15 barriers of small molecules on Ru, Rh, Ir and NiAl, derived from measurements (three are those of functionals that match molecular beams, one of them RPBE), the mean absolute error was 0.41 eV (46% of the mean size) in rev-vdW-DF2, 0.50 (55%) in r²SCAN+rVV10, 0.35 (39%) in optB88-vdW and 0.16 (18%) in RPBE. On average rev-vdW-DF2 put the 7 from the gas 0.56 eV (77%) too low, the 5 splittings on the surface 0.29 eV (31%) too low and the 3 recombinations 0.28 eV (22%) too high. In rev-vdW-DF2, 29 differences between them of over 0.2 eV (0.87 on average) were 58% off, and 86% had the right sign. So rev-vdW-DF2 missed our pass mark (0.2 eV and 25%, with differences under 50% off and 85% right in sign). RPBE met it. Trends between faces are barely tested. No measured case had a halogen, a precursor or a large ligand, or was on Mo or a silicide.", "In all 26 whole reactions that were checked against tabulated enthalpies (of metal halides, carbonyls and RuO₄), all four methods put the way from the gaseous precursor to the film too far uphill, by a mean 1.6 to 1.9 eV a molecule (47% to 57% of the mean size). Their spread doesn't show this error, and how it's shared among the steps is unknown.", "A random 162 steps were searched again on PET-MAD alone, about three times as hard and from another seed. In rev-vdW-DF2 its top was over 0.1 eV lower (about 14% of a typical barrier) in 24, and that much higher in 11. Only 10 of the lower ones were converged saddles that lead to the products, and those were at most 0.5 eV lower.", "As a test of the program alone, VASP made r²SCAN+rVV10 single points on the same structures for 1099 steps of smaller fragments without spin. Its barriers differed from our DFT code's by a mean 0.004 eV (0.6% of their mean size), and by at most 0.03."], "outcome": "The top is a saddle that was converged on DFT's forces, with a negative curvature along its mode. DFT relaxations from its two sides gave the structures before and after it. Those could stop at 0.05 eV/Å, so either may be a shelf and no true minimum.", "top_above_the_reactants_eV": {"rev-vdW-DF2": 0.41, "r²SCAN+rVV10": 0.5, "optB88-vdW": 0.37, "RPBE": 0.34, "range": "0.16 eV, 40% of their mean size (0.13 eV without RPBE)"}, "reaction_energy_eV": {"rev-vdW-DF2": -0.06, "r²SCAN+rVV10": -0.08, "optB88-vdW": -0.05, "RPBE": 0.0, "range": "0.08 eV, of values near zero (0.03 eV without RPBE)", "signs": "too near zero to tell"}, "rates": {"about": "By transition-state theory, at kT/h over the highest in free energy of the top and the two sides, with no tunnelling, diffusion or count of equivalent paths. Where two fragments meet, a constant is per site, and is to be multiplied by both coverages. The adsorbate's atoms vibrate harmonically on a rigid slab, with imaginary modes and those under 50 cm⁻¹ raised to that, which understates the entropy of what is loosely bound.", "°C": [200, 300, 400], "forward": {"rev-vdW-DF2_zero_point_change_to_the_top_eV": -0.04, "rev-vdW-DF2_prefactor_over_the_top_at_300_°C_per_s": "1.9e+13", "log10_rate_constant_per_s": {"rev-vdW-DF2": [9.2, 10.0, 10.5], "r²SCAN+rVV10": [8.3, 9.2, 9.9], "optB88-vdW": [9.7, 10.4, 10.8], "RPBE": [10.0, 10.6, 11.0], "range": [1.7, 1.4, 1.1], "range_without_RPBE": [1.4, 1.2, 0.9]}}, "backward": {"rev-vdW-DF2_zero_point_change_to_the_top_eV": -0.01, "rev-vdW-DF2_prefactor_over_the_top_at_300_°C_per_s": "1.8e+13", "log10_rate_constant_per_s": {"rev-vdW-DF2": [8.3, 9.2, 9.8], "r²SCAN+rVV10": [7.2, 8.3, 9.1], "optB88-vdW": [8.9, 9.7, 10.3], "RPBE": [9.7, 10.4, 10.8], "range": [2.5, 2.1, 1.7], "range_without_RPBE": [1.7, 1.4, 1.2]}}}, "in_rev-vdW-DF2": {"apart": {"Al(CH3)Br*": "Al to 7 Mo; Br to 1 Mo; C to 1 Mo", "AlBr*": "Al to 7 Mo; Br to 1 Mo", "CH3*": "C to 3 Mo"}, "along_the_path": {"before": {"eV_against_the_top_on_the_structures_mesh": -0.42, "parting_Al1–C3_Å": 2.18, "bonded": "Al to 7 Mo; Br to 1 Mo; C to 1 Mo"}, "top": {"eV_against_the_top_on_the_structures_mesh": 0.0, "parting_Al1–C3_Å": 3.63, "bonded": "Al to 7 Mo; Br to 1 Mo; C to 1 Mo"}, "after": {"eV_against_the_top_on_the_structures_mesh": -0.48, "parting_Al1–C3_Å": 4.34, "bonded": "Al to 7 Mo; Br to 1 Mo; C to 2 Mo"}}, "at_the_top": {"bonds_to_the_slab_Å": {"Al1–Mo(s)": [2.62, 2.72, 2.8, 2.84, 2.98, 3.04, 3.09], "Br2–Mo(s)": [2.65], "C3–Mo(s)": [2.18]}, "own_bonds_Å": {"Al1–Br2": 2.53, "C3–H4": 1.1, "C3–H5": 1.1, "C3–H6": 1.11}, "bader_charge_e": -0.32, "bader_charges_e": {"Al1": 0.78, "Br2": -0.68, "C3": -0.41, "H4": -0.0, "H5": -0.01, "H6": -0.0}, "work_function_eV": {"clean": 4.27, "with_it": 4.5}, "d_band_centre_of_the_bonded_atoms_when_clean_eV": -0.17, "largest_move_of_a_slab_atom_Å": 0.2, "wavenumbers_cm-1": "118i 32 62 78 103 132 177 216 305 401 425 471 1089 1344 1362 2888 2960 2980", "structure_Å": "Al1 0.00 0.00 1.00; Br2 -1.10 -1.59 2.64; C3 3.28 -0.96 2.21; H4 3.45 0.03 2.66; H5 4.19 -1.57 2.36; H6 2.46 -1.45 2.75; Mo(s) 0.01 -0.09 -1.62; Mo(s) -2.50 0.41 -0.69; Mo(s) 0.83 -2.45 -0.69; Mo(s) 1.67 1.83 -0.65; Mo(s) -0.87 2.38 0.01; Mo(s) 2.60 -0.61 0.17; Mo(s) -1.74 -2.07 0.11"}}, "run_times": ["a search for a fragment's poses with the learned potential PET-MAD (90 atoms): 464 s on 16 vCPUs (Intel Xeon).", "a search for a step's saddles with the learned potential PET-MAD (90 atoms): 807 s on 16 vCPUs (Intel Xeon).", "rev-vdW-DF2 search for a saddle and its ends in our DFT code, with the learned potential PET-MAD choosing the steps, 2 runs (90 atoms): 645 to 3,920 s each on 16 vCPUs (AMD EPYC, Intel Xeon).", "rev-vdW-DF2 relaxation of a slab in our DFT code (84 atoms): 71 s on 16 vCPUs (Intel Xeon).", "rev-vdW-DF2 single point on a slab in our DFT code, with a search for lower electronic states, 3 runs (84 to 90 atoms): 55 to 929 s each on 16 vCPUs (AMD EPYC, Intel Xeon).", "r²SCAN+rVV10 single point on a slab in our DFT code, with a search for lower electronic states, 2 runs (84 to 90 atoms): 183 to 243 s each on 16 vCPUs (AMD EPYC).", "optB88-vdW single point on a slab in our DFT code, with a search for lower electronic states, 2 runs (84 to 90 atoms): 81 to 128 s each on 16 vCPUs (AMD EPYC, Intel Xeon).", "RPBE single point on a slab in our DFT code, with a search for lower electronic states, 2 runs (84 to 90 atoms): 168 to 244 s each on 16 vCPUs (Intel Xeon).", "searches for saddles and their ends with a learned potential, and not DFT (90 atoms): 34 s on one shared H100.", "rev-vdW-DF2 force constants of an adsorbate by finite differences in our DFT code (90 atoms): 2,273 s on 16 vCPUs (Intel Xeon)."]}